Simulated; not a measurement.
{"formula": "Y4PdGa", "space_group": "C2/c", "property": "magnetic ground state among collinear orders", "method": {"name": "r²SCAN", "program": "dft", "known_error": "On metals with no moment on V to Ni or in an f shell in our tests, it told rightly whether a magnet has a net moment or is an antiferromagnet in 4 of 7, gave moments to 7 of 18 that have no magnetic order, and made weak magnets' moments several times too large."}, "notes": ["The moments are spins alone, and a site's is that within a sphere whose radius is about 0.4 of its atom's shortest bond.", "A label such as Y1 counts that element's sites, in the structure's order.", "The polarisation is averaged over about 0.1 eV."], "caution": "Some of these results are doubtful; see the notes after them.", "values": {"magnetic_order": "ferromagnetic", "kind_of_order_is_decided_in_this_method": true, "net_moment_μB_per_formula_unit": 0.54, "magnetisation_T": 0.039, "site_moments_μB": {"Y1": 0.06, "Y2": 0.05, "Ga": -0.06}, "spin_polarisation_at_fermi_level_percent": 30, "list_of_orders": [{"order": "parallel spins", "energy_meV_per_magnetic_atom": 0}, {"order": "parallel spins with another filling of the orbitals", "energy_meV_per_magnetic_atom": 9.6}, {"order": "no moments", "energy_meV_per_magnetic_atom": 10.5}]}, "structure": {"cell": {"a": 8.974, "b": 13.585, "c": 6.305, "beta": 122.51}, "sites": [["Y", "8f", 0.1256, 0.1864, 0.0958], ["Y", "8f", 0.2055, 0.4357, 0.2903], ["Pd", "4e", 0, 1.0014, 0.25], ["Ga", "4e", 0, 0.6291, 0.25]], "relaxed_in": "r²SCAN", "starting_structure": "a calculated one from the Alexandria database"}, "ground_state": {"method": "r²SCAN", "program": "dft", "energy_above_hull_meV_per_atom": 95}, "notes_on_the_results": {"notes": ["By their coarse meshes of k-points, the list's energies can be several meV off.", "DFT often gives a metal weak moments that the real one lacks, so this one's may not be real.", "This is the lowest state found from nine collinear starts. The list's distances and energies, per Y, are from rougher runs with fewer k-points, on the structure relaxed from parallel spins. With the two compared states relaxed and with the full k-points, the best other state lies 11.3 meV per Y higher."]}}